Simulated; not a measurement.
{"formula": "MgPtTeO6", "space_group": "P-31c", "property": "infrared spectrum", "method": {"name": "r²SCAN, from the harmonic vibrations at Γ and the Born charges", "program": "dft", "known_error": "In our tests of r²SCAN on 200 measured infrared and Raman lines of 41 crystals, half of the frequencies were within 1.6% and nine in ten within 7%, soft ones worst, but no intensity was compared with a measurement."}, "notes": ["By symmetry, the optical modes are 3A1g + 8Eg, seen in Raman spectra alone; 5A2u + 9Eu, seen in infrared spectra alone; and 4A1u + 5A2g, seen in neither.", "Only a few kinds of bond are examined in naming a mode's motion, so it may also stretch others.", "The lines are at their harmonic, transverse frequencies. Stability away from Γ wasn't calculated. Intensities are areas, averaged over directions and for a mole of the formula as it's written. A relative one has the largest as 100, and is null where symmetry forbids the line. Brackets give the direction of the field that is absorbed. Only the main shares of the kinetic energy are given.", "The values leave out spin–orbit coupling.", "The remaining notes are on the crystal's structure and ground state.", "In our tests on compounds of Rh, Ir, Pd, Pt or Au with oxygen or a halogen, the gap in r²SCAN was typically 30 to 50% narrower than HSE06's, which may itself be too wide."], "values": {"infrared_active_lines": 14, "strongest_line_cm-1": 534, "its_intensity_km_per_mol": 2919, "total_intensity_km_per_mol": 5068, "highest_polar_longitudinal_frequency_cm-1": 706, "lines": [{"frequency_cm-1": 75, "symmetry": "Eg", "relative_intensity": null, "raman_active": true, "kinetic_energy": "Pt 50%, Te 30%, O 20%"}, {"frequency_cm-1": 110, "symmetry": "A2g", "relative_intensity": null, "raman_active": false, "kinetic_energy": "Pt 64%, Te 21%, O 16%"}, {"frequency_cm-1": 172, "symmetry": "A2g", "relative_intensity": null, "raman_active": false, "kinetic_energy": "Te 65%, Pt 26%"}, {"frequency_cm-1": 173, "symmetry": "A2u (∥ c)", "relative_intensity": 2, "raman_active": false, "kinetic_energy": "Te 47%, Pt 40%"}, {"frequency_cm-1": 226, "symmetry": "Eu (⊥ c)", "relative_intensity": 0, "raman_active": false, "kinetic_energy": "Mg 57%, O 41%"}, {"frequency_cm-1": 241, "symmetry": "A2u (∥ c)", "relative_intensity": 8, "raman_active": false, "kinetic_energy": "Mg 48%, O 45%"}, {"frequency_cm-1": 250, "symmetry": "Eu (⊥ c)", "relative_intensity": 7, "raman_active": false, "kinetic_energy": "O 42%, Mg 36%, Pt 15%"}, {"frequency_cm-1": 261, "symmetry": "Eu (⊥ c)", "relative_intensity": 8, "raman_active": false, "kinetic_energy": "Mg 83%"}, {"frequency_cm-1": 280, "symmetry": "A2u (∥ c)", "relative_intensity": 3, "raman_active": false, "kinetic_energy": "O 51%, Mg 39%"}, {"frequency_cm-1": 284, "symmetry": "Eg", "relative_intensity": null, "raman_active": true, "kinetic_energy": "O 45%, Te 33%, Pt 22%"}, {"frequency_cm-1": 307, "symmetry": "A2g", "relative_intensity": null, "raman_active": false, "kinetic_energy": "O 98%"}, {"frequency_cm-1": 309, "symmetry": "Eu (⊥ c)", "relative_intensity": 2, "raman_active": false, "kinetic_energy": "Te 47%, Pt 24%, Mg 17%"}, {"frequency_cm-1": 311, "symmetry": "A1u", "relative_intensity": null, "raman_active": false, "kinetic_energy": "Mg 85%"}, {"frequency_cm-1": 315, "symmetry": "Eg", "relative_intensity": null, "raman_active": true, "kinetic_energy": "O 61%, Te 26%"}, {"frequency_cm-1": 352, "symmetry": "Eu (⊥ c)", "relative_intensity": 11, "raman_active": false, "kinetic_energy": "O 92%"}, {"frequency_cm-1": 384, "symmetry": "Eg", "relative_intensity": null, "raman_active": true, "kinetic_energy": "O 93%"}, {"frequency_cm-1": 384, "symmetry": "A1u", "relative_intensity": null, "raman_active": false, "kinetic_energy": "O 88%"}, {"frequency_cm-1": 408, "symmetry": "A1g", "relative_intensity": null, "raman_active": true, "kinetic_energy": "O 100%"}, {"frequency_cm-1": 534, "symmetry": "Eu (⊥ c)", "relative_intensity": 100, "raman_active": false, "kinetic_energy": "O 87%", "motion": "stretches Pt–O"}, {"frequency_cm-1": 541, "symmetry": "Eg", "relative_intensity": null, "raman_active": true, "kinetic_energy": "O 92%", "motion": "stretches Pt–O"}, {"frequency_cm-1": 551, "symmetry": "A2g", "relative_intensity": null, "raman_active": false, "kinetic_energy": "O 93%", "motion": "stretches Te–O and Pt–O"}, {"frequency_cm-1": 571, "symmetry": "A2u (∥ c)", "relative_intensity": 0, "raman_active": false, "kinetic_energy": "O 95%", "motion": "stretches Te–O and Pt–O"}, {"frequency_cm-1": 587, "symmetry": "Eg", "relative_intensity": null, "raman_active": true, "kinetic_energy": "O 97%", "motion": "stretches Pt–O"}, {"frequency_cm-1": 593, "symmetry": "A1g", "relative_intensity": null, "raman_active": true, "kinetic_energy": "O 100%", "motion": "stretches Pt–O"}, {"frequency_cm-1": 601, "symmetry": "Eu (⊥ c)", "relative_intensity": 0, "raman_active": false, "kinetic_energy": "O 98%"}, {"frequency_cm-1": 605, "symmetry": "A1u", "relative_intensity": null, "raman_active": false, "kinetic_energy": "O 100%", "motion": "stretches Pt–O"}, {"frequency_cm-1": 611, "symmetry": "Eu (⊥ c)", "relative_intensity": 4, "raman_active": false, "kinetic_energy": "O 98%"}, {"frequency_cm-1": 613, "symmetry": "Eg", "relative_intensity": null, "raman_active": true, "kinetic_energy": "O 98%", "motion": "stretches Te–O and Pt–O"}, {"frequency_cm-1": 614, "symmetry": "A2u (∥ c)", "relative_intensity": 21, "raman_active": false, "kinetic_energy": "O 82%"}, {"frequency_cm-1": 659, "symmetry": "Eg", "relative_intensity": null, "raman_active": true, "kinetic_energy": "O 93%", "motion": "stretches Te–O"}, {"frequency_cm-1": 673, "symmetry": "Eu (⊥ c)", "relative_intensity": 6, "raman_active": false, "kinetic_energy": "O 94%", "motion": "stretches Te–O"}, {"frequency_cm-1": 675, "symmetry": "A1u", "relative_intensity": null, "raman_active": false, "kinetic_energy": "O 97%", "motion": "stretches Te–O"}, {"frequency_cm-1": 676, "symmetry": "A1g", "relative_intensity": null, "raman_active": true, "kinetic_energy": "O 100%", "motion": "stretches Te–O"}, {"frequency_cm-1": 698, "symmetry": "A2g", "relative_intensity": null, "raman_active": false, "kinetic_energy": "O 85%"}]}, "structure": {"cell": {"a": 5.127, "c": 8.96}, "sites": [["Mg", "2b", 0, 0, 0], ["Pt", "2c", "1/3", "2/3", 0.25], ["Te", "2d", "2/3", "1/3", 0.25], ["O", "12i", 0.0099, 0.354, 0.6326]], "relaxed_in": "r²SCAN", "starting_structure": "a calculated one from the Alexandria database"}, "ground_state": {"method": "r²SCAN", "program": "dft", "energy_above_hull_meV_per_atom": 0, "magnetic_order": "none"}, "notes_on_the_results": {"notes": ["The Born charges, as means over directions and each element's atoms, are 2.56 for Mg, 2.62 for Pt, 4.79 for Te and −1.66 for O. A line's dipole needn't follow from the mean Born charges, since their principal values run from 1.44 to 3.20 for Pt, from 2.83 to 5.77 for Te and from −2.51 to −0.82 for O."]}, "run_times": {"this_property": ["r²SCAN DFPT Γ-point phonons, permittivity and Born charges with their ground state (18 atoms, 75 k-points, further k-points of its own for the field's response): 32 s on 16 vCPUs (AMD EPYC)."]}}